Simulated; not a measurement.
{"formula": "Cu3VSe4", "space_group": "P-43m", "property": "point defect", "of": {"defect": "F on Se's site"}, "method": {"name": "r²SCAN supercell at one k-point, searched from several starting structures in PBEsol, corrected for its size, and set against HSE06's band edges", "program": "VASP 6.6.1, with our DFT code for the band edges and the permittivity, and pydefect 0.10.1 for the correction", "known_error": "Twenty donors' levels were 0.15 eV from measured ones on average, but the seven deeper than 0.1 eV were 0.4 off and the worst 1.4; formation energies were 0.5 eV off for Schottky and Frenkel pairs, nearly all in halides, and a like calculation of neutral oxygen vacancies was 0.8 eV off."}, "notes": ["Charges from +1 to −1 were calculated, in a supercell of 48 atoms whose images lie 9.7 Å apart. There, at one mean-value k-point, away from Γ, VASP relaxed twelve defect structures with PBEsol, and then, with r²SCAN, the best at each charge that the defect held. A relaxation stops, often at its first step in the second functional, once it is predicted to gain under 4 meV more in the first or 8 meV in the second, and that gain is counted. One that runs out of steps may have up to 50 meV left. The size correction (after Kumagai and Oba) uses a static permittivity of 8.1.", "F₂ is taken as no richer than at 1000 K and 1 bar, and all else is at 0 K.", "Each charge's spin was chosen at a k-point that splits degenerate levels, and in PBEsol unless another came close there, so a higher one may be the true one. Only the nearest neighbours are listed, so longer bonds may be left out.", "The remaining notes are on the crystal's structure and ground state.", "r²SCAN puts Cu's and Ag's filled d levels too high, so such a compound's gap is typically 0.6 to 1.1 eV too narrow, and can close."], "caution": "Some of these results are doubtful; see the notes after them.", "values": {"host_band_gap_eV": 1.73, "stable_charges": [1, 0, -1], "transition_levels": [{"charges": "+1/0", "above_valence_band_eV": 0.62, "below_conduction_band_eV": 1.11}, {"charges": "0/-1", "above_valence_band_eV": 1.26, "below_conduction_band_eV": 0.48}], "formation_energy_with_fermi_level_at_valence_band_top_eV": {"+1": 1.25, "0": 1.87, "-1": 3.13}, "formation_energy_with_fermi_level_in_mid_gap_eV": 1.87, "growth_for_these_energies": {"favours_the_defect": "most", "chemical_potentials_from_elements_at_0_K_eV": {"F": -3.48, "Se": -0.48}, "in_equilibrium_with": ["elemental Cu", "solid Cu₃Se₂ from the Materials Project", "solid VF₃ from the Materials Project"]}, "unpaired_electrons": {"+1": 0, "0": 1, "-1": 2}, "capture_of_a_carrier": {"charge_before": 1, "captures": "electron", "zero_phonon_line_eV": 1.11, "relaxation_energy_eV": 0.09, "mean_phonon_energy_meV": null, "huang_rhys_factor": null, "classical_barrier_to_nonradiative_capture_eV": null, "emission_peak_if_radiative_eV": 1.02, "emission_width_at_300_K_eV": 0.16}}, "structure": {"cell": {"a": 5.582}, "sites": [["Cu", "3c", 0, 0.5, 0.5], ["V", "1b", 0.5, 0.5, 0.5], ["Se", "4e", 0.2573, 0.2573, 0.2573]], "relaxed_in": "r²SCAN", "starting_structure": "a calculated one from the Materials Project"}, "ground_state": {"method": "r²SCAN", "program": "our DFT code", "energy_above_hull_meV_per_atom": 0, "magnetic_order": "none"}, "notes_on_the_results": {"notes": ["Aligned by the mean electrostatic potential, HSE06's valence-band top lies 0.46 eV below r²SCAN's, and its conduction-band bottom 0.28 eV above r²SCAN's, whose gap is 0.99 eV with the supercell's settings. Unless it is said below, a deep level stays put while those edges move, so its depth changes by that edge's shift.", "At a charge of +1, it has 1 V at 1.80 Å, where Se had 1 V at 2.35 Å and 3 Cu at 2.39 Å (of which 3 Cu are now 2.64 to 2.68 Å away), and lies 0.6 Å off the site. At a charge of 0, with one unpaired electron and 81% of the atoms' spin on one V, it has 1 V at 1.82 Å, where Se had 1 V at 2.35 Å and 3 Cu at 2.39 Å (of which 3 Cu are now 2.71 Å away), and lies 0.6 Å off the site. At a charge of −1, with two unpaired electrons and 80% of the atoms' spin on one V, it has 1 V at 1.84 Å, where Se had 1 V at 2.35 Å and 3 Cu at 2.39 Å (of which 3 Cu are now 2.71 to 2.85 Å away), and lies 0.5 Å off the site.", "At a charge of +1 the defect can capture an electron from the conduction-band bottom, which frees 1.11 eV. The atoms then move, by 1.3 amu^½ Å in mass-weighted distance, and give 0.09 eV to phonons, so the emission peaks at 1.02 eV. They relax too little within the cell for the phonons' energy to be told from noise, but by a classical estimate the band is 0.16 eV wide at half its height at 300 K. As it came, that energy is 37 meV, for a Huang–Rhys factor of 2.3, which is only for information. The two states' parabolas cross 3.1 eV up, which is the classical barrier to capture without light. Any error in HSE06's gap passes into these energies. With so little relaxation the barrier can't be told from noise either. In our tests in GaN, this method's emission peaks were 0.15 to 0.9 eV too low."]}, "run_times": {"this_property": ["Our DFT code, r²SCAN single point (8 atoms, 54 k-points): 7 s on 4 vCPUs (AMD EPYC).", "Our DFT code, HSE06 single point with band energies (8 atoms, 5×5×5 k-mesh, bands at 4 k-points): 63 s on 16 vCPUs (AMD EPYC).", "Our DFT code, r²SCAN single point with band energies (8 atoms, 108 k-points, bands at 4 k-points): 13 s on 4 vCPUs (Intel Xeon).", "Our DFT code, r²SCAN DFPT Γ-point phonons, permittivity and Born charges with their ground state (8 atoms, 128 k-points, further k-points of its own for the field's response): 59 s on 4 vCPUs (AMD EPYC 9R45).", "pydefect, finite-size charge corrections, 13 runs: 2 to 4 s each on 4 vCPUs, summing to 34 s.", "Its runs, timed or not, include those on the perfect crystal, and any on an element, but not those behind its hull of competing phases."]}}